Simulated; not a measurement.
{"formula": "Ni3Pt", "space_group": "Imm2", "property": "magnetic ground state among collinear orders", "method": {"name": "r²SCAN", "program": "dft", "known_error": "On metals of V to Ni other than oxides and halides in our tests, it told rightly whether a magnet has a net moment or is an antiferromagnet in 82 of 96, made strong magnets' net moments 14% too large on average, and gave moments to 13 of 22 that have no magnetic order. Its competing phases and elements may have used one too. Put on one zero, their energies agreed within 0.13 meV per atom in nine of ten, but about one magnetic run in fifty ended in another state."}, "notes": ["The moments are spins alone, and a site's is that within a sphere whose radius is about 0.4 of its atom's shortest bond.", "A label such as Ni1 counts that element's sites, in the structure's order.", "The values with spin–orbit coupling rest on a further run, with no atom moved and the spins started along c. All the others leave it out.", "Moments that are too large can reverse the polarisation's sign, as they do in iron.", "In our tests r²SCAN made most magnetic metals' net moments too large, a few by over half. A weak moment can be several times too large, and even a large one may not be real."], "caution": "Some of these results are doubtful; see the notes after them.", "values": {"magnetic_order": "ferromagnetic", "kind_of_order_is_decided_in_this_method": true, "net_moment_μB_per_formula_unit": 2.66, "magnetisation_T": 0.65, "site_moments_μB": {"Ni1": 0.79, "Ni2": 0.88, "Pt": 0.34}, "spin_polarisation_at_fermi_level_percent": -69, "with_spin_orbit": {"sizes_of_spin_moments_μB": {"Ni": 0.84, "Pt": 0.34}, "net_spin_moment_μB_per_formula_unit": 2.63}, "without_it_on_the_same_k_points": {"sizes_of_spin_moments_μB": {"Ni": 0.85, "Pt": 0.34}, "net_spin_moment_μB_per_formula_unit": 2.67}, "list_of_orders": [{"order": "parallel spins", "energy_meV_per_magnetic_atom": 0}, {"order": "spins opposed in half of the Ni1–Ni2 pairs at 2.53 Å and none of the Ni2–Ni2 pairs at 2.56 Å (0.1 μB on Pt)", "energy_meV_per_magnetic_atom": 56}, {"order": "spins opposed in none of the Ni1–Ni2 pairs at 2.53 Å and all of the Ni2–Ni2 pairs at 2.56 Å (0.1 μB on Pt)", "energy_meV_per_magnetic_atom": 74}, {"order": "spins opposed in all of the Ni1–Ni2 pairs at 2.53 Å and all of the Ni2–Ni2 pairs at 2.56 Å (0.6 μB on Ni and 0.2 μB on Pt)", "energy_meV_per_magnetic_atom": 94}]}, "measured": ["Measured on Ni0.75Pt0.25 (alloy): saturation moment per atom 0.44 μB."], "structure": {"cell": {"a": 2.629, "b": 8.329, "c": 4.389}, "sites": [["Ni", "2a", 0, 0, 0], ["Ni", "4d", 0, 0.2542, 0.341], ["Pt", "2b", 0, 0.5, 0.9959]], "relaxed_in": "r²SCAN", "starting_structure": "a calculated one from the Alexandria database"}, "ground_state": {"method": "r²SCAN", "program": "dft", "energy_above_hull_meV_per_atom": 74}, "notes_on_the_results": {"notes": ["By their coarse meshes of k-points, the list's energies can be several meV off.", "The polarisation is averaged over about 0.1 eV, and is negative since it favours the minority spin.", "The crystal lies 74 meV per atom above another structure of this formula, one from the Materials Project in space group Pm-3m.", "This is the lowest state found from 14 collinear starts. The list's distances and energies, per Ni, are from rougher runs with fewer k-points, on the structure relaxed from parallel spins. With the two compared states relaxed and with the full k-points, the best other state lies 50 meV per Ni higher. The list leaves out further states, from +87 up."]}}